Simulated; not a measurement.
{"formula": "NaLa2PaS6", "space_group": "R3", "property": "band gap", "method": {"name": "HSE06, without phonons or spin–orbit coupling, but for the values that name the coupling", "program": "dft", "known_error": "In our three tests on gaps that end in an empty f level, HSE06 without spin–orbit coupling lay 0 to 1.1 eV above the measured optical gap."}, "notes": ["The change that spin–orbit coupling makes to the gap is from HSE06 made self-consistent with it.", "Coordinates of k are in the reciprocal axes of the conventional cell.", "The remaining notes are on the crystal's structure and ground state.", "Few compounds of Pa have been made, so a missing competing phase is likelier than usual."], "values": {"band_gap_eV": 3.33, "gap_type": "indirect, but nearly direct", "valence_top_at": "zone-boundary point k = (0, 0.5, 1)", "conduction_bottom_at": "zone-boundary point k = (0.5, 0, 0.5)", "least_direct_gap_eV": 3.35, "least_direct_gap_at": "zone-boundary point k = (0.5, 0, 0.5)", "band_gap_with_spin_orbit_eV": 3.22, "least_direct_gap_with_spin_orbit_eV": 3.24}, "structure": {"cell": {"a": 7.161, "c": 18.316}, "sites": [["Na", "3a", 0, 0, 0], ["La", "3a", 0, 0, 0.212], ["La", "3a", 0, 0, 0.7212], ["Pa", "3a", 0, 0, 0.5113], ["S", "9b", 0.0066, 0.383, 0.772], ["S", "9b", 0.0448, 0.6569, 0.2702]], "relaxed_in": "r²SCAN+rVV10", "starting_structure": "a calculated one from the Alexandria database"}, "ground_state": {"method": "r²SCAN+rVV10", "program": "dft", "energy_above_hull_meV_per_atom": 79, "band_gap_eV": 2.38, "band_gap_with_spin_orbit_eV": 2.23, "magnetic_order": "none"}, "run_times": {"this_property": ["HSE06 single point with band energies, 3 runs (10 atoms): from 46 s (16 k-points, bands at 3 k-points) to 2.1 min (50 k-points, bands at 1 k-point) on 16 vCPUs (Intel Xeon), summing to 4.7 min.", "HSE06+SOC single point with band energies (10 atoms, 16 k-points, bands at 3 k-points): 4.5 min on 16 vCPUs (Intel Xeon).", "Together these used 2.4 vCPU-hours."]}}